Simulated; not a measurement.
{"formula": "NaTl2SbO6", "space_group": "R3", "property": "relaxed structure and formation energy", "method": {"name": "r²SCAN", "program": "our DFT code", "known_error": "On oxides and halides in our tests, it missed measured formation enthalpies by 0.07 eV per atom and volumes by 1% on average. Its competing phases and elements may have used any of our builds. Put on one zero, their energies agreed within 0.13 meV per atom in nine of ten, but about one magnetic run in fifty ended in another state."}, "notes": ["A learned potential took the relaxation's first steps, and DFT finished it. No distortion of lower symmetry was looked for, except any that an order of spins or orbitals brings, so the crystal may be unstable against one.", "The values with spin–orbit coupling rest on a further run, with no atom moved. All the others leave it out. In our tests on six compounds, our DFT code and VASP differed by 0.01 eV per atom on average in the coupling's effect on the formation energy.", "The hull is built from a list of measured and predicted phases of these elements, in the same method. Most of those were relaxed by a learned potential and then loosely by DFT, which in a few left the potential's cell as it was.", "Without spin–orbit coupling, which lowers free atoms of Tl, Pb, Bi and Po, the cohesive energy is too high.", "A label such as Tl1 counts that element's sites, in the structure's order.", "The formation energy is relative to bcc Na, hcp Tl, rhombohedral Sb and O₂ molecules.", "Our list of phases has no other structure of this formula, so none was compared."], "structure": {"cell": {"a": 5.602, "c": 14.745}, "sites": [["Na", "3a", 0, 0, 0], ["Tl", "3a", 0, 0, 0.2197], ["Tl", "3a", 0, 0, 0.7241], ["Sb", "3a", 0, 0, 0.5106], ["O", "9b", 0.0041, 0.7265, 0.5979], ["O", "9b", 0.0451, 0.346, 0.1084]], "relaxed_in": "r²SCAN", "before_relaxation": {"source": "a calculated one from the Alexandria database", "space_group": "R3", "cell": {"a": 5.682, "c": 15.074}, "sites": [["Na", "3a", 0, 0, 0], ["Tl", "3a", 0, 0, 0.2188], ["Tl", "3a", 0, 0, 0.7247], ["Sb", "3a", 0, 0, 0.5135], ["O", "9b", 0.0008, 0.7253, 0.6001], ["O", "9b", 0.0444, 0.3465, 0.1113]]}}, "values": {"formation_energy_eV_per_atom": -1.258, "energy_above_hull_meV_per_atom": 27, "cohesive_energy_eV_per_atom": 3.74, "band_gap_eV": 0.92, "gap_is_direct": true, "least_direct_gap_eV": 0.92, "density_g_per_cm3": 8.07, "volume_Å3_per_atom": 13.36, "magnetic_order": "none", "formation_energy_with_spin_orbit_eV_per_atom": -1.235, "band_gap_with_spin_orbit_eV": 0.89, "least_direct_gap_with_spin_orbit_eV": 0.89, "dimensions_of_bonding": 3, "is_polar": true, "nearest_neighbours_Å": {"Sb–O": 1.99, "Tl–O": 2.17, "Na–O": 2.27}, "neighbours": {"Na": "6 O (3 at 2.27 and 3 at 2.43 Å) [NaO₆ octahedron, angles 81 to 102°]", "Tl1": "6 O (3 at 2.17 and 3 at 2.45 Å)", "Tl2": "6 O (3 at 2.22 and 3 at 2.42 Å) [TlO₆ octahedron, angles 67 to 109°]", "Sb": "6 O (3 at 1.99 and 3 at 2.01 Å) [SbO₆ octahedron, angles 83 to 96°]", "O1": "1 Sb at 2.01 Å, 2 Tl at 2.17 and 2.42 Å and 1 Na at 2.27 Å", "O2": "1 Sb at 1.99 Å, 2 Tl at 2.22 and 2.45 Å and 1 Na at 2.43 Å"}, "shortest_distances_of_other_pairs_Å": {"Tl–Sb": 3.15, "Na–Tl": 3.24, "Na–Sb": 3.97}, "lowest_mixture_of_other_formulas": [{"formula": "Tl2O3", "space_group": "Ia-3", "share_of_atoms": 0.5, "formation_energy_eV_per_atom": -0.783, "structure_is_from": "the Materials Project"}, {"formula": "NaSbO3", "space_group": "R-3", "share_of_atoms": 0.5, "formation_energy_eV_per_atom": -1.789, "structure_is_from": "the Materials Project"}], "energy_above_that_mixture_meV_per_atom": 27}, "notes_on_the_results": {"notes": ["Through its 6 O, Na shares a face with 1 Tl, edges with 3 Tl, and corners with 3 Tl and 6 Sb. Through its 6 O, Tl1 shares a face with 1 Na, edges with 3 Sb, and corners with 3 Na and 6 Tl (Tl–O–Tl 119 to 127°). Through its 6 O, Tl2 shares a face with 1 Sb, edges with 3 Na, and corners with 6 Tl (Tl–O–Tl 119 to 127°) and 3 Sb. Through its 6 O, Sb shares a face with 1 Tl, edges with 3 Tl, and corners with 6 Na and 3 Tl.", "No moments survive from a start with parallel spins.", "The band gap is direct, at Γ. The valence bands are as high at a point near k = (0, 0, 0.3), to within 0.01 eV. Here k is in the reciprocal axes of the conventional cell.", "At its size, the gap in r²SCAN is typically 20 to 40% too narrow, by our tests, and can be under half the real one."]}, "run_times": {"relaxation_and_ground_state": ["The learned potential PET-MAD, first guess at the structure, which DFT may not use (10 atoms): 10 s on 4 vCPUs (AMD EPYC).", "Our DFT code, r²SCAN single point, 3 runs (10 atoms): from 7 s (98 k-points) to 29 s (7×7×7 k-mesh) on 4 vCPUs (Intel Xeon), summing to 47 s.", "Our DFT code, r²SCAN relaxation (10 atoms, 5×5×5 k-mesh, 6 steps): 20 s on 4 vCPUs (Intel Xeon).", "Our DFT code, r²SCAN single point with band energies (10 atoms, 6×6×6 k-mesh, bands at 173 k-points): 8 s on 16 vCPUs (AMD EPYC).", "Our DFT code, r²SCAN single point with band energies (10 atoms, 6×6×6 k-mesh, bands at 10 k-points): 16 s on 4 vCPUs (Intel Xeon).", "Our DFT code, r²SCAN+SOC single point with band energies (10 atoms, 98 k-points, bands at 10 k-points): 14 s on 16 vCPUs (Intel Xeon).", "Together these used 12 vCPU-minutes."]}}